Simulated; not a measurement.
{"formula": "Ca5Al2P6", "space_group": "Pbam", "property": "point defect", "of": {"defect": "interstitial H"}, "method": {"name": "r²SCAN supercell at one k-point, searched from several starting structures in PBEsol, corrected for its size, and set against HSE06's band edges", "program": "VASP 6.6.1, with our DFT code for the band edges and the permittivity, and pydefect 0.10.1 for the correction", "known_error": "Hydrogen's levels were 0.07 eV from measured ones on average in eight semiconductors; formation energies were 0.5 eV off for Schottky and Frenkel pairs, nearly all in halides, and a like calculation of neutral oxygen vacancies was 0.8 eV off."}, "notes": ["Charges from +1 to −1 were calculated, in a supercell of 78 atoms whose images lie 11.1 Å apart. There, at one mean-value k-point, away from Γ, VASP relaxed twelve defect structures with PBEsol, and then, with r²SCAN, the best at each charge that the defect held. A relaxation stops, often at its first step in the second functional, once it is predicted to gain under 4 meV more in the first or 8 meV in the second, and that gain is counted. One that runs out of steps may have up to 50 meV left. The size correction (after Kumagai and Oba) uses a static permittivity of 14.8 to 16.6 by axis.", "H₂ is taken as no richer than at 1000 K and 1 bar, and all else is at 0 K.", "Only its likeliest places were calculated, so a lower one may have been missed. Only the nearest neighbours are listed, so longer bonds may be left out."], "caution": "Some of these results are doubtful; see the notes after them.", "values": {"host_band_gap_eV": 1.19, "stable_charges": [1, -1], "further_charges_may_be_stable": true, "transition_levels": [{"charges": "+1/-1", "above_valence_band_eV": 0.59, "below_conduction_band_eV": 0.6}], "formation_energy_with_fermi_level_at_valence_band_top_eV": {"+1": 0.81, "-1": 1.99}, "formation_energy_with_fermi_level_in_mid_gap_eV": 1.4, "growth_for_these_energies": {"favours_the_defect": "most", "chemical_potentials_from_elements_at_0_K_eV": {"H": -0.71}, "in_equilibrium_with": ["H₂ gas at 1000 K and 1 bar"]}}, "structure": {"cell": {"a": 11.111, "b": 12.765, "c": 4.026}, "sites": [["Ca", "2a", 0, 0, 0], ["Ca", "4g", 0.0891, 0.2536, 0], ["Ca", "4g", 0.1782, 0.5101, 0], ["Al", "4h", 0.1707, 0.7115, 0.5], ["P", "4g", 0.1592, 0.8134, 0], ["P", "4h", 0.0139, 0.4121, 0.5], ["P", "4h", 0.1594, 0.1008, 0.5]], "relaxed_in": "r²SCAN", "starting_structure": "a calculated one from the Alexandria database"}, "ground_state": {"method": "r²SCAN", "program": "our DFT code", "energy_above_hull_meV_per_atom": 12, "magnetic_order": "none"}, "notes_on_the_results": {"notes": ["Aligned by the mean electrostatic potential, HSE06's valence-band top lies 0.26 eV below r²SCAN's, and its conduction-band bottom 0.13 eV above r²SCAN's, whose gap is 0.81 eV with the supercell's settings. Unless it is said below, a deep level stays put while those edges move, so its depth changes by that edge's shift.", "The level (+1/−1) is where those two charges cross, but the charge 0 may be stable between them, since the search for a trapped hole found only one that has at most a quarter of its orbital on any one atom, and whose depth this method can't give. The charge of +1 may not be stable at all, since the state at a charge of 0 may lie lower.", "At a charge of +1, it has 1 P at 1.44 Å. At a charge of −1, it has 1 Al at 1.74 Å and 1 P at 1.98 Å.", "These further numbers aren't settled. A state at a charge of 0 isn't counted, since a carrier might trap itself more deeply. If it is counted, then by r²SCAN's own states, at +1, 0 and −1, the metastable (0/−1) lies 0.39 eV above the valence-band top. At a charge of 0 the search for a trapped hole found one that is bound by 0.18 eV, but only 13% of it lies on its leading atom. The distortion that traps the hole costs 0.22 eV, so that its light would peak at 0.79 eV.", "The remaining notes are on the crystal's structure and ground state.", "At its size, the gap in r²SCAN is typically 20 to 40% too narrow, by our tests, and can be under half the real one."]}, "run_times": {"this_property": ["Our DFT code, r²SCAN single point (26 atoms, 20 k-points): 8 s on 4 vCPUs (AMD EPYC).", "Our DFT code, HSE06 single point with band energies (26 atoms, 32 k-points, bands at 2 k-points): 3.2 min on 32 vCPUs (AMD EPYC).", "Our DFT code, r²SCAN single point with band energies (26 atoms, 63 k-points, bands at 4 k-points): 7 s on 16 vCPUs (AMD EPYC).", "Our DFT code, r²SCAN DFPT Γ-point phonons, permittivity and Born charges with their ground state (26 atoms, 48 k-points, 144-point k-mesh for the density and further k-points of its own for the field's response): 5.3 min on 16 vCPUs (AMD EPYC).", "pydefect, finite-size charge corrections, 22 runs: 2 to 4 s each on 4 vCPUs, summing to 57 s.", "Its runs, timed or not, include those on the perfect crystal, and any on an element, but not those behind its hull of competing phases."]}}